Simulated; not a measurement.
{"formula": "C18H17N3O2", "space_group": "P-1", "property": "refractive index and optical absorption", "method": {"name": "r²SCAN+rVV10 by independent particles, moved to HSE06's gap, without excitons, local fields, phonons or spin–orbit coupling", "program": "dft", "known_error": "In our tests on three crystals of molecules or rare-gas atoms the refractive index was 6 to 9% too high, partly because their relaxed cells are denser than the measured ones."}, "notes": ["Local fields, which are strong in a molecule or a molecular ion, would lower the index most along its bonds, and can halve the birefringence, though they hardly changed a carbonate's.", "The onsets rest on HSE06's gap, which is too narrow in such crystals, and leave out excitons, which lower a real edge and so take back much of that error, or reverse it. In our two tests, that gap lay 0.3 and 0.4 eV above the measured edge of absorption.", "Coordinates of k are in the reciprocal axes of the conventional cell.", "The remaining notes are on the crystal's structure and ground state.", "In a crystal of molecules, the gap in r²SCAN+rVV10 was typically 35 to 45% narrower than by G₀W₀ in our tests."], "caution": "Some of these results are doubtful; see the notes after them.", "values": {"refractive_index_at_long_wavelengths": 1.8, "electronic_permittivity": 3.23, "refractive_index_at_589_nm": 1.87, "refractive_index_at_589_nm_by_polarisation": {"at 16° from c": 1.73, "nearly perpendicular to the bc plane": 1.8, "at 30° from b": 2.08}, "birefringence_at_long_wavelengths": 0.259, "birefringence_at_589_nm": 0.353, "abbe_number": 11, "onset_of_direct_absorption_at_1_per_μm_eV": 3.22, "onset_above_band_gap_eV": 0.01, "onset_of_direct_absorption_at_10_per_μm_eV": 3.22, "direct_absorption_at_589_nm_per_μm": 0, "efficiency_of_an_ideal_solar_cell_0.5_μm_thick_by_direct_absorption_percent": 1.9}, "structure": {"cell": {"a": 9.073, "b": 9.4, "c": 10.033, "alpha": 104.61, "beta": 94.28, "gamma": 112.78}, "sites": [["C", "2i", -0.0131, 0.35, 0.1862], ["C", "2i", 0.0714, 0.8996, 0.2466], ["C", "2i", 0.0659, 0.5158, 0.2894], ["C", "2i", 0.0908, 0.0518, 0.325], ["C", "2i", 0.1132, 0.6489, 0.2214], ["C", "2i", 0.142, 0.8143, 0.3039], ["C", "2i", 0.1758, 0.7712, 0.8179], ["C", "2i", 0.1803, 0.1171, 0.4615], ["C", "2i", 0.2228, 0.9335, 0.8961], ["C", "2i", 0.2417, 0.4571, 0.1485], ["C", "2i", 0.2358, 0.8853, 0.4401], ["C", "2i", 0.2829, 0.729, 0.7407], ["C", "2i", 0.2547, 0.0365, 0.5201], ["C", "2i", 0.3039, 0.5154, 0.027], ["C", "2i", 0.3551, 0.3991, 0.2156], ["C", "2i", 0.3728, 0.0507, 0.8951], ["C", "2i", 0.4338, 0.8477, 0.7408], ["C", "2i", 0.4786, 1.0087, 0.8171], ["H", "2i", 0.0005, 0.8447, 0.1403], ["H", "2i", 0.0358, 0.1188, 0.2833], ["H", "2i", 0.0453, 0.5413, 0.3961], ["H", "2i", 0.0595, 0.6128, 0.111], ["H", "2i", 0.1394, 0.9658, 0.9556], ["H", "2i", 0.2481, 0.6037, 0.6806], ["H", "2i", 0.2291, 0.565, 0.9819], ["H", "2i", 0.2934, 0.8203, 0.4824], ["H", "2i", 0.3036, 0.4148, 0.9439], ["H", "2i", 0.3248, 0.0918, 0.6261], ["H", "2i", 0.3157, 0.3727, 0.3102], ["H", "2i", 0.3502, 0.2885, 0.1431], ["H", "2i", 0.4082, 0.1756, 0.9558], ["H", "2i", 0.4283, 0.6086, 0.0635], ["H", "2i", 0.4045, 0.8987, 0.1838], ["H", "2i", 0.48, 0.492, 0.2434], ["H", "2i", 0.5163, 0.8148, 0.6803], ["O", "2i", 0.137, 0.3479, 0.4895], ["O", "2i", 0.2547, 0.3211, 0.6715], ["N", "2i", 0.0798, 0.3214, 0.1028], ["N", "2i", 0.192, 0.2721, 0.5464], ["N", "2i", 0.2306, 0.5883, 0.2626]], "relaxed_in": "r²SCAN+rVV10", "starting_structure": "a measured one from the Crystallography Open Database"}, "ground_state": {"method": "r²SCAN+rVV10", "program": "dft", "energy_above_hull_meV_per_atom": 288, "magnetic_order": "none"}, "notes_on_the_results": {"notes": ["Every transition is moved up by 0.93 eV, which makes the least direct gap 3.22 eV, as in HSE06. That is also its band gap, to within 0.02 eV.", "The transition across r²SCAN+rVV10's least direct gap, at a point near k = (−0.15, 0.42, 0.38), is weak: its Kane energy 2|p|²/m is 0.02 eV, as a mean over polarisations. The first transition at that point whose mean Kane energy is 1 eV or more lies 1.63 eV higher. But absorption is strong just above that gap, so the transition across the least direct gap doesn't describe the edge.", "Some polarisation reaches 1 per μm at 3.22 eV, but from 3.52 to 3.70 eV none does, and only at 3.77 eV do they all. The first polarisation lies at 29° from b and the last at 33° from a, 48° apart. In between, the strongest absorption falls back to 0.00 per μm, at 3.60 eV.", "Up to 10 eV, the mean ε₂, smoothed by 0.1 eV, has 6 peaks, of which the lowest in energy and the most prominent are 2.3 at 3.3 eV, 2.1 at 4.3 eV, 2.9 at 5.0 eV and 2.9 at 6.2 eV.", "A weaker band lies below the main absorption, and the onset at 1 per μm may be either's.", "The remaining notes are on the crystal's structure and ground state.", "Its volume ends 7% smaller than in the measured structure from which it began. The calculation leaves out thermal and zero-point expansion."]}, "run_times": {"this_property": ["HSE06 single point with band energies (80 atoms, 12 k-points, bands at 7 k-points): 39 s on 32 vCPUs (Intel Xeon).", "r²SCAN+rVV10 single point with independent-particle optics (80 atoms, 3×3×3 k-mesh, 302 bands, k·p interpolation between the k-points): 79 s on 16 vCPUs (Intel Xeon).", "r²SCAN+rVV10 single point with independent-particle optics (80 atoms, 3×3×3 k-mesh, 1 k-point for the optics, 102 empty bands): 84 s on 16 vCPUs (Intel Xeon).", "Together these used 64 vCPU-minutes."]}}